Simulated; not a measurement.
{"formula": "Y3RhZn", "space_group": "Fmmm", "property": "Bader charges", "method": {"name": "r²SCAN, with Bader's analysis of the density", "program": "our DFT code", "known_error": "In our tests on over 100 crystals, our DFT code's and VASP's mean charges of an element differed by 0.01 e in the median, and by about 0.3 e at most, in perchlorates, where our DFT code's match a calculation with all the electrons."}, "notes": ["Sites are numbered by element in the order of the structure's list, and are given only where an element's atoms differ by 0.05 e or more.", "A Bader charge is not an oxidation state: in a salt it's usually smaller, and in an alloy it also counts how the atoms share the space.", "Our own script averages the atoms' charges, and gives any maximum of the density on a bond between two like atoms of a non-metal or metalloid to those atoms.", "Electrons between the atoms, as in an electride, count as an atom's unless the density has a maximum there."], "values": {"mean_charges_e": {"Y": 1.35, "Rh": -2.37, "Zn": -1.67}, "charges_of_unlike_sites_e": {"Y1": 1.49, "Y2": 1.28}, "mean_basin_volumes_Å3": {"Y": 18.7, "Rh": 31.7, "Zn": 31.1}}, "structure": {"cell": {"a": 6.306, "b": 9.328, "c": 16.154}, "sites": [["Y", "8i", 0, 0, 0.1971], ["Y", "16m", 0, 0.1858, 0.3981], ["Rh", "8f", 0.25, 0.25, 0.25], ["Zn", "8g", 0.1918, 0, 0]], "relaxed_in": "r²SCAN", "starting_structure": "a calculated one from the Alexandria database"}, "ground_state": {"method": "r²SCAN", "program": "our DFT code", "energy_above_hull_meV_per_atom": 46, "magnetic_order": "none"}, "run_times": {"this_property": ["Our DFT code, r²SCAN single point with Bader charges (10 atoms, 384 k-points): 33 s on 4 vCPUs (AMD EPYC)."]}}